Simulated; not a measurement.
{"series": "Ions by the loss of Me from SnMe₃₋ₙFₙ, in the gas", "what_changes": "the number of Me ligands that F replaces, n", "about": "These values are gathered from the members' own records, and the series may have further members that aren't given here. A pair of members is compared in the methods that have both. The methods disagree on it if two put it in opposite orders, each by more than any stated margin, and it's otherwise too close to tell if one is within that margin. Signs are counted likewise. A percentage is null where the mean size is within the margin. Agreement between methods doesn't show that they're right.", "quantities": [{"quantity": "the threshold at 0 K of dissociative attachment, with the electron on what is lost, in eV", "methods_and_checks": ["A threshold is the least energy that an electron has to bring for the parts at rest, with no barrier or resonance calculated, and a negative one means that the step gives out energy. Single points in PySCF, in a triple-zeta basis with diffuse functions (quadruple zeta for CCSD(T)), on ωB97X-D3(BJ) structures, with a shared spin–orbit shift and, unless the value is vertical, zero-point energy. A member may never have been made. Each ion has the lowest form that any start reached. Other isomers weren't searched for, and may lie lower. Thresholds of attachment aren't checked against measurements."], "members": [{"member": "e⁻ + SnMe3 → SnMe2 + CH3⁻", "ωB97M-V": 1.61, "PBE0-D3(BJ)": 1.76, "r²SCAN-D4": 1.74, "B2GP-PLYP-D3(BJ)": 1.62, "CCSD(T)": 1.58}, {"member": "e⁻ + SnMe2F → SnMeF + CH3⁻", "ωB97M-V": 1.26, "PBE0-D3(BJ)": 1.42, "r²SCAN-D4": 1.4, "B2GP-PLYP-D3(BJ)": 1.27, "CCSD(T)": 1.22}, {"member": "e⁻ + SnMeF2 → SnF2 + CH3⁻", "ωB97M-V": 0.71, "PBE0-D3(BJ)": 0.88, "r²SCAN-D4": 0.88, "B2GP-PLYP-D3(BJ)": 0.72, "CCSD(T)": 0.66}], "agreement": {"margin": 0.05, "all methods": {"on_each_member's_sign": {"agree": 3, "disagree": 0}, "on_each_pair's_order": {"agree": 3, "disagree": 0}}, "PBE0-D3(BJ) against ωB97M-V": {"on_each_member's_sign": {"agree": 3, "disagree": 0}, "on_each_pair's_order": {"agree": 3, "disagree": 0}, "mean_difference": 0.16, "mean_absolute_difference_as_percent_of_the_mean_size": 13.4, "mean_absolute_difference_in_changes_between_members_as_percent_of_their_mean_size": 2.2}, "r²SCAN-D4 against ωB97M-V": {"on_each_member's_sign": {"agree": 3, "disagree": 0}, "on_each_pair's_order": {"agree": 3, "disagree": 0}, "mean_difference": 0.147, "mean_absolute_difference_as_percent_of_the_mean_size": 12.3, "mean_absolute_difference_in_changes_between_members_as_percent_of_their_mean_size": 4.4}, "B2GP-PLYP-D3(BJ) against ωB97M-V": {"on_each_member's_sign": {"agree": 3, "disagree": 0}, "on_each_pair's_order": {"agree": 3, "disagree": 0}, "mean_difference": 0.01, "mean_absolute_difference_as_percent_of_the_mean_size": 0.8, "mean_absolute_difference_in_changes_between_members_as_percent_of_their_mean_size": 0.0}, "CCSD(T) against ωB97M-V": {"on_each_member's_sign": {"agree": 3, "disagree": 0}, "on_each_pair's_order": {"agree": 3, "disagree": 0}, "mean_difference": -0.04, "mean_absolute_difference_as_percent_of_the_mean_size": 3.4, "mean_absolute_difference_in_changes_between_members_as_percent_of_their_mean_size": 2.2}}}, {"quantity": "the threshold at 0 K of dissociative ionisation, in eV", "methods_and_checks": ["A threshold is the least energy that an electron has to bring for the parts at rest, with no barrier or resonance calculated, and a negative one means that the step gives out energy. Single points in PySCF, in a triple-zeta basis with diffuse functions (quadruple zeta for CCSD(T)), on ωB97X-D3(BJ) structures, with a shared spin–orbit shift and, unless the value is vertical, zero-point energy. A member may never have been made. Each ion has the lowest form that any start reached. Other isomers weren't searched for, and may lie lower. The check that follows covers only the members that are marked as within it. On 16 measured thresholds of dissociative ionisation (of halomethanes, three hydrides and three carbonyls), ωB97M-V is off by a mean of 0.25 eV (2.1%), which passes the limit of 3% that was set beforehand, as do its trends."], "members": [{"member": "e⁻ + SnMe3 → SnMe2⁺ + CH3 + 2 e⁻", "ωB97M-V": 9.32, "PBE0-D3(BJ)": 9.26, "r²SCAN-D4": 9.16, "B2GP-PLYP-D3(BJ)": 9.24, "CCSD(T)": 9.4}, {"member": "e⁻ + SnMe2F → SnMeF⁺ + CH3 + 2 e⁻", "ωB97M-V": 9.99, "PBE0-D3(BJ)": 9.91, "r²SCAN-D4": 9.77, "B2GP-PLYP-D3(BJ)": 9.86, "CCSD(T)": 10.0}, {"member": "e⁻ + SnMeF2 → SnF2⁺ + CH3 + 2 e⁻", "ωB97M-V": 11.81, "PBE0-D3(BJ)": 11.76, "r²SCAN-D4": 11.63, "B2GP-PLYP-D3(BJ)": 11.8, "CCSD(T)": 11.87}], "agreement": {"margin": 0.05, "all methods": {"on_each_member's_sign": {"agree": 3, "disagree": 0}, "on_each_pair's_order": {"agree": 3, "disagree": 0}}, "PBE0-D3(BJ) against ωB97M-V": {"on_each_member's_sign": {"agree": 3, "disagree": 0}, "on_each_pair's_order": {"agree": 3, "disagree": 0}, "mean_difference": -0.0633, "mean_absolute_difference_as_percent_of_the_mean_size": 0.6, "mean_absolute_difference_in_changes_between_members_as_percent_of_their_mean_size": 1.2}, "r²SCAN-D4 against ωB97M-V": {"on_each_member's_sign": {"agree": 3, "disagree": 0}, "on_each_pair's_order": {"agree": 3, "disagree": 0}, "mean_difference": -0.187, "mean_absolute_difference_as_percent_of_the_mean_size": 1.8, "mean_absolute_difference_in_changes_between_members_as_percent_of_their_mean_size": 2.4}, "B2GP-PLYP-D3(BJ) against ωB97M-V": {"on_each_member's_sign": {"agree": 3, "disagree": 0}, "on_each_pair's_order": {"agree": 3, "disagree": 0}, "mean_difference": -0.0733, "mean_absolute_difference_as_percent_of_the_mean_size": 0.7, "mean_absolute_difference_in_changes_between_members_as_percent_of_their_mean_size": 4.8}, "CCSD(T) against ωB97M-V": {"on_each_member's_sign": {"agree": 3, "disagree": 0}, "on_each_pair's_order": {"agree": 3, "disagree": 0}, "mean_difference": 0.05, "mean_absolute_difference_as_percent_of_the_mean_size": 0.5, "mean_absolute_difference_in_changes_between_members_as_percent_of_their_mean_size": 2.8}}}, {"quantity": "the threshold at 0 K of dissociative attachment, with the electron on what remains, in eV", "methods_and_checks": ["A threshold is the least energy that an electron has to bring for the parts at rest, with no barrier or resonance calculated, and a negative one means that the step gives out energy. Single points in PySCF, in a triple-zeta basis with diffuse functions (quadruple zeta for CCSD(T)), on ωB97X-D3(BJ) structures, with a shared spin–orbit shift and, unless the value is vertical, zero-point energy. A member may never have been made. Each ion has the lowest form that any start reached. Other isomers weren't searched for, and may lie lower. Thresholds of attachment aren't checked against measurements."], "members": [{"member": "e⁻ + SnMe3 → SnMe2⁻ + CH3", "ωB97M-V": 0.95, "PBE0-D3(BJ)": 0.91, "r²SCAN-D4": 0.72, "B2GP-PLYP-D3(BJ)": 0.87, "CCSD(T)": 0.87}, {"member": "e⁻ + SnMe2F → SnMeF⁻ + CH3", "ωB97M-V": 0.43, "PBE0-D3(BJ)": 0.4, "r²SCAN-D4": 0.26, "B2GP-PLYP-D3(BJ)": 0.35, "CCSD(T)": 0.36}, {"member": "e⁻ + SnMeF2 → SnF2⁻ + CH3", "ωB97M-V": -0.31, "PBE0-D3(BJ)": -0.32, "r²SCAN-D4": -0.41, "B2GP-PLYP-D3(BJ)": -0.37, "CCSD(T)": -0.34}], "agreement": {"margin": 0.05, "all methods": {"on_each_member's_sign": {"agree": 3, "disagree": 0}, "on_each_pair's_order": {"agree": 3, "disagree": 0}}, "PBE0-D3(BJ) against ωB97M-V": {"on_each_member's_sign": {"agree": 3, "disagree": 0}, "on_each_pair's_order": {"agree": 3, "disagree": 0}, "mean_difference": -0.0267, "mean_absolute_difference_as_percent_of_the_mean_size": 4.7, "mean_absolute_difference_in_changes_between_members_as_percent_of_their_mean_size": 2.4}, "r²SCAN-D4 against ωB97M-V": {"on_each_member's_sign": {"agree": 3, "disagree": 0}, "on_each_pair's_order": {"agree": 3, "disagree": 0}, "mean_difference": -0.167, "mean_absolute_difference_as_percent_of_the_mean_size": 29.6, "mean_absolute_difference_in_changes_between_members_as_percent_of_their_mean_size": 10.3}, "B2GP-PLYP-D3(BJ) against ωB97M-V": {"on_each_member's_sign": {"agree": 3, "disagree": 0}, "on_each_pair's_order": {"agree": 3, "disagree": 0}, "mean_difference": -0.0733, "mean_absolute_difference_as_percent_of_the_mean_size": 13.0, "mean_absolute_difference_in_changes_between_members_as_percent_of_their_mean_size": 1.6}, "CCSD(T) against ωB97M-V": {"on_each_member's_sign": {"agree": 3, "disagree": 0}, "on_each_pair's_order": {"agree": 3, "disagree": 0}, "mean_difference": -0.06, "mean_absolute_difference_as_percent_of_the_mean_size": 10.7, "mean_absolute_difference_in_changes_between_members_as_percent_of_their_mean_size": 4.0}}}]}